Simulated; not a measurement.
{"formula": "Rb2TlNiF6", "space_group": "R-3", "property": "magnetic ground state among collinear orders", "method": {"name": "r²SCAN+U (U = 2.4 eV on Ni)", "program": "dft", "known_error": "On oxides and halides with a U in our tests, it told rightly whether a magnet has a net moment or is an antiferromagnet in 158 of 184, missed measured ordered moments by 0.3 μB on average, and gave an order to 10 of 11 that really have none. Its competing phases and elements may have used any of our builds. Put on one zero, their energies agreed within 0.13 meV per atom in nine of ten, but about one magnetic run in fifty ended in another state."}, "notes": ["The moments are spins alone, and a site's is that within a sphere whose radius is about 0.4 of its atom's shortest bond.", "A label such as F2 counts that element's sites, in the structure's order.", "The values with spin–orbit coupling rest on a further run, with no atom moved and the spins started along c. All the others leave it out.", "In our tests on five chlorides and bromides, the gap in r²SCAN with a U was up to 1.5 eV too narrow. We have tested no fluoride, whose gap may be several eV too narrow."], "caution": "Some of these results are doubtful; see the notes after them.", "structure": {"cell": {"a": 6.148, "c": 30.96}, "sites": [["Rb", "6c", 0, 0, 0.1207], ["Rb", "6c", 0, 0, 0.3707], ["Tl", "3a", 0, 0, 0], ["Tl", "3b", 0, 0, 0.5], ["Ni", "6c", 0, 0, 0.2442], ["F", "18f", 0.0129, 0.4847, 0.8711], ["F", "18f", 0.0333, 0.4817, 0.3877]], "relaxed_in": "r²SCAN+U (U = 2.4 eV on Ni)", "starting_structure": "a calculated one from the Open Quantum Materials Database"}, "values": {"magnetic_order": "antiferromagnetic", "kind_of_order_is_decided_in_this_method": true, "net_moment_μB_per_formula_unit": 0.0, "site_moments_μB": {"Ni": [1.7, -1.7], "F2": [0.04, -0.04]}, "with_spin_orbit": {"sizes_of_spin_moments_μB": {"Ni": 1.7}}, "without_it_on_the_same_k_points": {"sizes_of_spin_moments_μB": {"Ni": 1.7}}, "list_of_orders_from_another_structure_or_filling": [{"order": "parallel spins", "energy_meV_per_magnetic_atom": 0}, {"order": "spins opposed in 2/3 of the Ni–Ni pairs at 6.16 Å", "energy_meV_per_magnetic_atom": 55}, {"order": "the ground state's order (spins opposed in 1/4 of the Ni–Ni pairs at 6.16 Å)", "energy_meV_per_magnetic_atom": 56}, {"order": "spins opposed in half of the Ni–Ni pairs at 6.16 Å", "energy_meV_per_magnetic_atom": 105}]}, "ground_state": {"method": "r²SCAN+U", "program": "dft", "energy_above_hull_meV_per_atom": 56}, "notes_on_the_results": {"notes": ["By their coarse meshes of k-points, the list's energies can be several meV off.", "The runs in the list of orders had another structure, spin state or filling of the orbitals than the ground state, so their energies don't measure the coupling of its spins.", "The crystal's relaxation began in space group I4/m with 10 atoms in the primitive cell, and didn't keep that symmetry.", "Spins are opposed in all of the Ni–Ni pairs at 5.97 Å and in none at 6.15 Å. The spins form (001) layers 4.8 to 5.5 Å apart, two up and two down. With its spins parallel, the net moment is 2.00 μB per formula unit, which counts the spin outside the spheres too.", "This is the lowest state found from five collinear starts. The list's distances and energies, per Ni, are from rougher runs with fewer k-points, on the structure to which parallel spins first relaxed. With the two compared states relaxed and with the full k-points, this state lies 6.0 meV per Ni below parallel spins. The list leaves out the state without moments, which lies at +1992. In the list, the states at 0, +56 and +105 are metals.", "This order ends lower than in the list, after a relaxation that strains the crystal by up to 2.5% and shifts atoms by up to 0.36 Å.", "Parallel spins gain 134 meV per Ni by a distortion that changes the crystal's symmetry, to which an opposed order led, and the comparison allows for that."]}}